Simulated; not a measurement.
{"formula": "Hg2ZnTe3", "space_group": "Cc", "property": "Raman spectrum", "method": {"name": "harmonic modes at Γ, from force constants by displacements in r²SCAN+rVV10, and Born charges and Raman tensors by perturbation theory in r²SCAN, with Placzek's formula for a powder's areas at 532 nm and 300 K, off resonance", "program": "The DFT code, with our own scripts for the modes, their symmetries and their areas", "known_error": "In our tests on 40 insulators, half of 110 measured Raman lines were met within 1.4%, and nine in ten within 7%."}, "notes": ["Strongest means of largest area. Widths aren't calculated, and a narrow line may stand taller.", "Only a few kinds of bond are examined in naming a mode's motion, so it may also stretch others.", "Stability away from Γ wasn't calculated.", "The remaining notes are on the crystal's structure and ground state.", "With spin–orbit coupling a gap in r²SCAN+rVV10 is usually too narrow, so it needn't be nearer the real one than the gap without."], "caution": "Some of these results are doubtful; see the notes after them.", "values": {"lines_allowed_by_symmetry": 33, "strongest_line_cm-1": null, "strongest_line_percent_of_area": null, "strongest_line_efficiency_1e-9_per_cm_per_sr": null, "total_efficiency_1e-9_per_cm_per_sr": null, "lines": [{"frequency_cm-1": 20, "symmetry": "A″", "area_percent_of_strongest": null, "kinetic_energy_and_motion": "Hg 70%, Te 28%"}, {"frequency_cm-1": 21, "symmetry": "A′", "area_percent_of_strongest": null, "kinetic_energy_and_motion": "Hg 69%, Te 29%"}, {"frequency_cm-1": 22, "symmetry": "A′", "area_percent_of_strongest": null, "kinetic_energy_and_motion": "Hg 72%, Te 26%"}, {"frequency_cm-1": 25, "symmetry": "A″", "area_percent_of_strongest": null, "kinetic_energy_and_motion": "Hg 77%, Te 22%"}, {"frequency_cm-1": 31, "symmetry": "A″", "area_percent_of_strongest": null, "kinetic_energy_and_motion": "Hg 67%, Te 26%"}, {"frequency_cm-1": 32, "symmetry": "A′", "area_percent_of_strongest": null, "kinetic_energy_and_motion": "Hg 61%, Te 27%"}, {"frequency_cm-1": 37, "symmetry": "A′", "area_percent_of_strongest": null, "kinetic_energy_and_motion": "Hg 64%, Te 25%"}, {"frequency_cm-1": 40, "symmetry": "A″", "area_percent_of_strongest": null, "kinetic_energy_and_motion": "Hg 57%, Te 29%"}, {"frequency_cm-1": 43, "symmetry": "A″", "area_percent_of_strongest": null, "kinetic_energy_and_motion": "Hg 50%, Te 32%, Zn 19%"}, {"frequency_cm-1": 50, "symmetry": "A′", "area_percent_of_strongest": null, "kinetic_energy_and_motion": "Te 41%, Zn 31%, Hg 28%"}, {"frequency_cm-1": 89, "symmetry": "A″", "area_percent_of_strongest": null, "kinetic_energy_and_motion": "Hg 67%, Te 23%"}, {"frequency_cm-1": 94, "symmetry": "A′", "area_percent_of_strongest": null, "kinetic_energy_and_motion": "Hg 62%, Te 28%; stretches Hg–Te"}, {"frequency_cm-1": 97, "symmetry": "A″", "area_percent_of_strongest": null, "kinetic_energy_and_motion": "Hg 51%, Te 33%, Zn 16%; stretches Hg–Te"}, {"frequency_cm-1": 102, "symmetry": "A′", "area_percent_of_strongest": null, "kinetic_energy_and_motion": "Hg 47%, Te 35%, Zn 18%; stretches Hg–Te"}, {"frequency_cm-1": 112, "symmetry": "A″", "area_percent_of_strongest": null, "kinetic_energy_and_motion": "Te 53%, Hg 27%, Zn 19%; stretches Hg–Te"}, {"frequency_cm-1": 121, "symmetry": "A′", "area_percent_of_strongest": null, "kinetic_energy_and_motion": "Te 71%, Hg 25%; stretches Hg–Te"}, {"frequency_cm-1": 123, "symmetry": "A″", "area_percent_of_strongest": null, "kinetic_energy_and_motion": "Te 86%; stretches Hg–Te"}, {"frequency_cm-1": 123, "symmetry": "A′", "area_percent_of_strongest": null, "kinetic_energy_and_motion": "Te 92%; stretches Hg–Te"}, {"frequency_cm-1": 126, "symmetry": "A′", "area_percent_of_strongest": null, "kinetic_energy_and_motion": "Te 72%, Hg 24%; stretches Hg–Te"}, {"frequency_cm-1": 127, "symmetry": "A″", "area_percent_of_strongest": null, "kinetic_energy_and_motion": "Te 85%; stretches Hg–Te"}, {"frequency_cm-1": 127, "symmetry": "A′", "area_percent_of_strongest": null, "kinetic_energy_and_motion": "Te 87%; stretches Hg–Te"}, {"frequency_cm-1": 129, "symmetry": "A″", "area_percent_of_strongest": null, "kinetic_energy_and_motion": "Te 79%, Hg 18%; stretches Hg–Te"}, {"frequency_cm-1": 136, "symmetry": "A′", "area_percent_of_strongest": null, "kinetic_energy_and_motion": "Te 77%, Hg 17%; stretches Hg–Te"}, {"frequency_cm-1": 138, "symmetry": "A″", "area_percent_of_strongest": null, "kinetic_energy_and_motion": "Te 77%, Hg 18%; stretches Hg–Te"}, {"frequency_cm-1": 140, "symmetry": "A′", "area_percent_of_strongest": null, "kinetic_energy_and_motion": "Te 77%, Hg 19%; stretches Hg–Te"}, {"frequency_cm-1": 140, "symmetry": "A″", "area_percent_of_strongest": null, "kinetic_energy_and_motion": "Te 80%; stretches Hg–Te"}, {"frequency_cm-1": 143, "symmetry": "A″", "area_percent_of_strongest": null, "kinetic_energy_and_motion": "Te 89%; stretches Hg–Te"}, {"frequency_cm-1": 168, "symmetry": "A″", "area_percent_of_strongest": null, "kinetic_energy_and_motion": "Zn 66%, Te 34%; stretches Zn–Te"}, {"frequency_cm-1": 170, "symmetry": "A′", "area_percent_of_strongest": null, "kinetic_energy_and_motion": "Zn 65%, Te 35%; stretches Zn–Te"}, {"frequency_cm-1": 172, "symmetry": "A′", "area_percent_of_strongest": null, "kinetic_energy_and_motion": "Zn 55%, Te 45%; stretches Zn–Te"}, {"frequency_cm-1": 174, "symmetry": "A″", "area_percent_of_strongest": null, "kinetic_energy_and_motion": "Zn 59%, Te 41%; stretches Zn–Te"}, {"frequency_cm-1": 177, "symmetry": "A″", "area_percent_of_strongest": null, "kinetic_energy_and_motion": "Zn 61%, Te 39%; stretches Zn–Te"}, {"frequency_cm-1": 178, "symmetry": "A′", "area_percent_of_strongest": null, "kinetic_energy_and_motion": "Zn 57%, Te 43%; stretches Zn–Te"}], "optical_modes_by_where_symmetry_allows_them": {"Raman and infrared": "16A′ + 17A″"}, "mean_electronic_permittivity": null}, "structure": {"cell": {"a": 7.79, "b": 13.539, "c": 7.785, "beta": 109.25}, "sites": [["Hg", "4a", 0, 0.0847, 0], ["Hg", "4a", 0.0037, 0.2551, 0.4996], ["Zn", "4a", 0.0009, 0.42, 0.9984], ["Te", "4a", 0.1163, 0.4261, 0.3588], ["Te", "4a", 0.1212, 0.2603, 0.8824], ["Te", "4a", 0.1428, 0.0846, 0.3833]], "relaxed_in": "r²SCAN+rVV10", "starting_structure": "a calculated one from the Alexandria database"}, "ground_state": {"method": "r²SCAN+rVV10", "program": "dft", "energy_above_hull_meV_per_atom": 5, "magnetic_order": "none"}, "notes_on_the_results": {"notes": ["In r²SCAN+rVV10 the crystal has almost no gap, so any laser would be in resonance.", "In r²SCAN+rVV10 the least direct gap is only 0.21 eV, under our limit of 0.3 eV, below which the response to a field may not be converged.", "In r²SCAN+rVV10 the least direct gap is only 0.21 eV, under our limit of 0.7 eV, below which a response of third order depends strongly on the gap, and may not be converged. So the lines' areas, the permittivity and any longitudinal frequency are unsettled, and nothing that rests on them counts as a value.", "Its lines under 50 cm⁻¹ aren't counted among the strongest, in the shares or in the efficiencies. They lie close to the laser's own line, and their areas go nearly as the inverse square of an unsure frequency. As calculated, and in percent of the strongest line above 50 cm⁻¹, those areas are 9 at 20, 43 at 21, 120 at 22, 39 at 25, 77 at 31, 299 at 32, 263 at 37, 3 at 40 and 101 at 43 cm⁻¹.", "By the unsettled areas, the line of largest area above 50 cm⁻¹, at 50 cm⁻¹ and of symmetry A′, has an efficiency of 4098 × 10⁻⁹ per cm and steradian, and 23% of the area of all the transverse lines above 50 cm⁻¹. Together, they have 17594 × 10⁻⁹ per cm and steradian.", "In the vibration at 50 cm⁻¹, with the largest move of an atom taken as 0.1 Å, the first-order changes of length include −0.01 to +0.02 Å for Zn–Te (2.63 to 2.65 Å long) and −0.02 to +0.03 Å for Hg–Te (2.82 to 2.83 Å long).", "For the three strongest lines above 50 cm⁻¹ by the unsettled areas, the sites with at least 15% of the kinetic energy are: Te1 (37%), Zn (31%) and Hg2 (22%) in the A′ line at 50 cm⁻¹; Te1 (47%) and Te3 (27%) in the A′ line at 127 cm⁻¹; Hg1 (35%), Hg2 (26%) and Te3 (18%) in the A′ line at 94 cm⁻¹. An element's sites are numbered in the structure's order.", "With a least direct gap of only 0.21 eV in r²SCAN+rVV10, the Raman strengths are rough, and in our test a gap of 1.2 eV gave ZnO the wrong strongest line. They grow fast as a gap narrows, so any error in the gap shows in them, and a laser of 2.33 eV that is near the real gap, or above it, gives other strengths, by resonance.", "Polar modes are given at their transverse frequencies, with only the Raman area that is scattered within about 15 cm⁻¹ of those. Their longitudinal and oblique waves scatter at other frequencies, up to 186 cm⁻¹, and are left out of the lines, the total and the shares.", "Spin–orbit coupling, which this spectrum leaves out, closes the crystal's calculated gap, and if it closes the real one these values don't hold.", "The remaining notes are on the crystal's structure and ground state.", "In r²SCAN+rVV10, a gap as narrow as this crystal's is often half the real one, or less."]}, "run_times": {"this_property": ["r²SCAN+rVV10 finite-difference Γ-point phonons with their ground state, 2 runs (12 atoms): 6.4 min (108 k-points) and 23 min (432 k-points) on 16 vCPUs (AMD EPYC).", "r²SCAN DFPT permittivity and Born charges with their ground state (12 atoms, 108 k-points, 240-point k-mesh for the density and further k-points of its own for the field's response): 4.3 min on 16 vCPUs (AMD EPYC).", "r²SCAN DFPT Raman tensors and χ⁽²⁾ with their ground state (12 atoms, 3×3×3 k-mesh, 6×6×6 k-mesh for the density and further k-points of its own for the field's response): 89 min on 16 vCPUs (AMD EPYC).", "Together these used 33 vCPU-hours."]}}